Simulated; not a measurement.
{"formula": "AgNO3", "space_group": "R-3c", "property": "effective masses", "method": {"name": "r²SCAN without spin–orbit coupling or phonons, as the bare bands' conductivity masses, averaged over each edge's carriers at 300 K", "program": "The DFT code and BoltzTraP2 26.3.1", "known_error": "We have no test on bands as narrow as its holes', whose masses depend strongly on the functional, and whose real carriers often hop as small polarons, while in our tests the electrons' masses of 12 semiconductors were 8% off HSE06's."}, "notes": ["A carrier's mass is the harmonic mean over directions.", "The distance to the next band is the least at one k-point, among the states within 0.1 eV of the edge.", "Coordinates of k are in the reciprocal axes of the conventional cell.", "The remaining notes are on the crystal's structure and ground state.", "r²SCAN puts Cu's and Ag's filled d levels too high, so such a compound's gap is typically 0.8 to 1.5 eV too narrow, and can close."], "structure": {"cell": {"a": 5.154, "c": 17.066}, "sites": [["Ag", "6b", 0, 0, 0], ["N", "6a", 0, 0, 0.25], ["O", "18e", 0.2438, 0, 0.25]], "relaxed_in": "r²SCAN", "starting_structure": "a calculated one from the Alexandria database"}, "values": {"electron_mass_mₑ": 2.5, "electron_masses_by_direction_mₑ": {"in the ab plane": 1.8, "along c": 13}, "electron_density_of_states_mass_mₑ": 4.4, "effective_density_of_conduction_states_at_300_K_per_cm3": 2.3e+20, "conduction_bottom_at": "Γ", "distance_to_the_next_conduction_band_eV": 0.0, "hole_mass_mₑ": 3.1, "hole_masses_by_direction_mₑ": {"in the ab plane": 3.0, "along c": 3.4}, "hole_density_of_states_mass_mₑ": 6.6, "effective_density_of_valence_states_at_300_K_per_cm3": 4.3e+20, "valence_top_at": "zone-boundary point k = (0, 0.5, 1)", "distance_to_the_next_valence_band_eV": 0.15}, "ground_state": {"method": "r²SCAN", "program": "dft", "energy_above_hull_meV_per_atom": 8, "magnetic_order": "none"}, "notes_on_the_results": {"notes": ["The remaining notes are on the crystal's structure and ground state.", "The crystal lies 8 meV per atom above another structure of this formula, one from the Materials Project in space group Pbca."]}, "run_times": {"this_property": ["r²SCAN single point with band energies, 3 runs (10 atoms, 108 k-points): from 3 s (bands at 1 k-point) to 6 s (bands at 81 k-points) on 4 vCPUs (AMD EPYC), summing to 14 s.", "r²SCAN single point with band energies, 3 runs (10 atoms, 108 k-points): from 6 s (bands at 292 k-points) to 8 s (bands at 320 k-points) on 16 vCPUs (Intel Xeon), summing to 21 s.", "BoltzTraP2, band interpolation and Boltzmann transport (10 atoms, 5 bands, 388 irreducible k-points): 9 s on 4 vCPUs (AMD EPYC).", "Together these used 7.1 vCPU-minutes."]}}